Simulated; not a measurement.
{"formula": "ZnAl10O16", "space_group": "R3m", "property": "Seebeck coefficient against doping and temperature", "of": {"carriers": "electrons"}, "method": {"name": "Boltzmann equation at a constant relaxation time, on r²SCAN's bands with spin–orbit coupling", "program": "The DFT code and BoltzTraP2 26.3.1", "known_error": "In our only tests with gaps over 1 eV in r²SCAN, on three oxides and TiCoSb, whose gaps reach 2.2 eV, it fell short of all 14 measured coefficients, typically by a third. Our checks add no k-points between the lines that a note describes, so a value can occasionally be off by several times what they show, above all where many bands cross near an edge, as in a supercell."}, "notes": ["But for a few atoms, the crystal's cell is nearly 2 copies of a smaller one. The smaller cell's bands and phonon branches are folded into this one's zone, so a gap may be direct, or a state or mode lie at Γ, only by that folding.", "Each mass is that of one parabolic band with as many electrons and the same conductivity or Seebeck coefficient.", "The values without an axis are for grains of all orientations side by side.", "While one sign of carrier conducts, the coefficient depends on how the relaxation time changes with energy, and not on its length. The second set of values has scattering in proportion to the density of states, which in doped crystals missed measurements by more, nearly always falling short, and sometimes had the wrong sign.", "The highest power factor is sought among the dopings of 10¹⁷ to 10²¹ per cm³ that give the coefficient the carriers' own sign, and leave the Fermi level within 0.5 eV of the gap.", "Doping only moves the Fermi level in the static crystal's bands, which is crude at 10²¹ per cm³. Phonon drag and polarons are left out, and whether the crystal can be so doped or so heated isn't calculated.", "The remaining notes are on the crystal's structure and ground state.", "The gap in r²SCAN is typically 20 to 30% too narrow, by our tests."], "caution": "Some of these results are doubtful; see the notes after them.", "structure": {"cell": {"a": 5.656, "c": 27.116}, "sites": [["Zn", "3a", 0, 0, 0.0002], ["Al", "3a", 0, 0, 0.1185], ["Al", "3a", 0, 0, 0.3118], ["Al", "3a", 0, 0, 0.5001], ["Al", "3a", 0, 0, 0.6213], ["Al", "9b", 0.1615, 0.8385, 0.8895], ["Al", "9b", 0.1686, 0.8314, 0.3968], ["O", "3a", 0, 0, 0.1874], ["O", "3a", 0, 0, 0.4344], ["O", "3a", 0, 0, 0.6878], ["O", "3a", 0, 0, 0.9273], ["O", "9b", 0.1542, 0.8458, 0.2676], ["O", "9b", 0.165, 0.835, 0.7629], ["O", "9b", 0.166, 0.834, 0.5237], ["O", "9b", 0.1875, 0.8125, 0.0217]], "relaxed_in": "r²SCAN", "starting_structure": "a calculated one from the Materials Project"}, "values": {"net_doping_per_cm3": [1e+18, 1e+19, 1e+20, 1e+21], "seebeck_coefficient_microvolt_per_K": {"300 K": [-378, -190, -57, null], "600 K": [-468, -274, -106, null], "900 K": [-522, -325, -146, null]}, "seebeck_coefficient_with_scattering_by_density_of_states_microvolt_per_K": {"300 K": [-333, -150, -35, null], "600 K": [-420, -228, -71, null], "900 K": [-471, -276, -102, null]}, "seebeck_coefficient_by_axis_microvolt_per_K": {"a": {"300 K": [-378, -190, -57, null], "600 K": [-469, -274, -108, null], "900 K": [-523, -327, -148, null]}, "c": {"300 K": [-377, -189, -56, null], "600 K": [-467, -272, -104, null], "900 K": [-518, -322, -141, null]}}, "conductivity_over_relaxation_time_1e18_per_ohm_m_s": {"300 K": [0.068, 0.67, 6.4, null], "600 K": [0.066, 0.65, 6.2, null], "900 K": [0.064, 0.63, 6.1, null]}, "conductivity_over_relaxation_time_by_axis_1e18_per_ohm_m_s": {"a": {"300 K": [0.069, 0.69, 6.5, null], "600 K": [0.067, 0.67, 6.4, null], "900 K": [0.065, 0.65, 6.3, null]}, "c": {"300 K": [0.066, 0.65, 6.1, null], "600 K": [0.063, 0.63, 5.9, null], "900 K": [0.06, 0.6, 5.7, null]}}, "fermi_level_above_the_conduction_band_bottom_eV": {"300 K": [-0.05, 0.02, 0.18, null], "600 K": [-0.15, -0.02, 0.17, null], "900 K": [-0.28, -0.09, 0.15, null]}, "conductivity_mass_in_electron_masses": {"300 K": [0.42, 0.42, 0.44, null], "600 K": [0.43, 0.43, 0.45, null], "900 K": [0.44, 0.45, 0.46, null]}, "seebeck_mass_in_electron_masses": {"300 K": [0.41, 0.41, 0.42, null], "600 K": [0.41, 0.41, 0.42, null], "900 K": [0.41, 0.42, 0.42, null]}, "highest_power_factor_over_relaxation_time_1e10_W_per_m_K2_s": {"300 K": 2.6, "600 K": 7.3, "900 K": 13}, "doping_at_that_power_factor_per_cm3": {"300 K": 2e+19, "600 K": 6e+19, "900 K": 1e+20}, "seebeck_coefficient_at_that_power_factor_microvolt_per_K": {"300 K": -133, "600 K": -135, "900 K": -138}, "gap_of_these_bands_eV": 5.32}, "ground_state": {"method": "r²SCAN", "program": "dft", "energy_above_hull_meV_per_atom": 29, "magnetic_order": "none"}, "notes_on_the_results": {"notes": ["The bands have a gap of 5.32 eV, against a gap of 5.32 eV without spin–orbit coupling.", "Within 0.3 eV of their bottom, the conduction bands have minima at Γ (one valley).", "The sums count the calculated bands' states within 1.2 eV of the band edges, with BoltzTraP2's limit on the Fermi function's argument (fd._FD_XMAX) set to 60. For the second set, our script finds the mean squared velocity at each energy in bins of 0.005 meV, on up to eight randomly shifted k-meshes.", "BoltzTraP2 interpolated the bands from 214 k-points that symmetry leaves distinct, and misses further points near the edges by about 1 meV. The crystal's lattice planes lie up to 9.0 Å apart, so each k-point near a band edge was put on a line of 16 across the zone, at right angles to those planes. As a check, the sums were repeated with lines of half as many, and with a Fourier series that is smoother from one line to the next, each time with other random shifts. That changes the given tables of Seebeck coefficients and conductivities by 1% or less, with a coefficient's size taken as at least 86 μV/K and at most 500.", "A null Seebeck coefficient at one doping is where the Fermi level would lie over 0.5 eV beyond the gap, which wasn't calculated."]}, "run_times": {"this_property": ["r²SCAN+SOC single point with band energies, 4 runs (27 atoms, 32 k-points): from 22 s (bands at 16 k-points) to 2.3 min (bands at 158 k-points) on 16 vCPUs, summing to 3.8 min.", "BoltzTraP2, band interpolation and Boltzmann transport, 3 runs (27 atoms, 20 bands): from 20 s to 33 s (both of those: 214 irreducible k-points) on 4 vCPUs (AMD EPYC), summing to 74 s.", "BoltzTraP2, band interpolation and search for valleys (27 atoms, 20 bands, 62 irreducible k-points): 3 s on 4 vCPUs (AMD EPYC).", "Together these used 65 vCPU-minutes."]}}